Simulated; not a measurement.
{"formula": "Y3Co4Ge4", "space_group": "Immm", "property": "electric field gradients and quadrupole couplings", "method": {"name": "r²SCAN", "program": "dft", "known_error": "In our tests on 74 crystals, none a known magnet or with a U, 83 quadrupole couplings lay typically 10% from the measured ones, but small ones can be far off, and in four salts with nearly degenerate d orbitals Fe's Mössbauer splittings were mostly 1.6 to 3 times too large."}, "notes": ["The gradients are for atoms at rest. Vzz is the tensor's principal value of largest size. A coupling is the size of eQVzz/h, for the isotope's tabulated quadrupole moment Q (Stone, IAEA, INDC(NDS)-0833, 2021). A site's number counts its element's sites in the structure's order.", "The gradients are those of the magnetic state, whose order, uneven filling of the orbitals or slight distortion can give a site a gradient or an asymmetry that the structure's symmetry forbids. Where it makes a site's atoms differ, the largest is given. An NQR line leaves out the hyperfine field of that order, which would split it.", "The remaining notes are on the crystal's structure and ground state.", "r²SCAN puts the magnetic metals Cr, Fe and Co too low in energy beside many of their compounds, so one that has been made can seem unstable, most of all where that element is among its competing phases.", "r²SCAN can give a metal moments that are too large, or that the real one lacks, and can choose the wrong order."], "caution": "Some of these results are doubtful; see the notes after them.", "structure": {"cell": {"a": 3.868, "b": 4.062, "c": 24.061}, "sites": [["Y", "2a", 0, 0, 0], ["Y", "4j", 0.5, 0, 0.3512], ["Co", "4i", 0, 0, 0.2507], ["Co", "4j", 0.5, 0, 0.0991], ["Ge", "4i", 0, 0, 0.4476], ["Ge", "4j", 0.5, 0, 0.1975]], "relaxed_in": "r²SCAN", "starting_structure": "a calculated one from the Alexandria database"}, "values": {"sites": {"Y1": {"Vzz_1e21_V_per_m2": 2.17, "asymmetry": 0.9}, "Y2": {"Vzz_1e21_V_per_m2": -1.29, "asymmetry": 0.75}, "Co1": {"Vzz_1e21_V_per_m2": -1.93, "asymmetry": 0.66, "Vzz_axis": "along c", "isotope": "59Co", "quadrupole_coupling_size_MHz": 19.6, "highest_NQR_line_MHz": 3.99}, "Co2": {"Vzz_1e21_V_per_m2": 9.53, "asymmetry": 0.22, "Vzz_axis": "along a", "isotope": "59Co", "quadrupole_coupling_size_MHz": 96.8, "highest_NQR_line_MHz": 20.6}, "Ge1": {"Vzz_1e21_V_per_m2": -11.2, "asymmetry": 0.19, "isotope": "73Ge", "quadrupole_coupling_size_MHz": 53.0, "highest_NQR_line_MHz": 8.81}, "Ge2": {"Vzz_1e21_V_per_m2": -2.5, "asymmetry": 0.32, "isotope": "73Ge", "quadrupole_coupling_size_MHz": 11.9, "highest_NQR_line_MHz": 1.96}}}, "ground_state": {"method": "r²SCAN", "program": "dft", "energy_above_hull_meV_per_atom": 65, "magnetic_order": "ferromagnetic", "kind_of_order_is_decided_in_this_method": false}, "notes_on_the_results": {"notes": ["By Löwdin's projections, Co1's d orbitals hold 8.00 electrons, and dxy + dx²−y² − (dxz + dyz)/2 − dz² is −0.18, with z along the axis of Vzz; Co2's d orbitals hold 7.90 electrons, and dxy + dx²−y² − (dxz + dyz)/2 − dz² is +0.10, with z along the axis of Vzz. These counts move charge from anions to cations, so they compare only between sites with like neighbours, and to about 0.03 electron. A positive imbalance makes Vzz more positive, but uneven p orbitals, which aren't counted, often outweigh it.", "At Y1, Y2, Ge1 and Ge2, a coarser mesh of k-points may change the gradient by up to a quarter, or by 0.04 × 10²¹ V/m² where it is small.", "Where the asymmetry is near 1, Vzz's sign and axis say little.", "The remaining notes are on the crystal's structure and ground state.", "The magnetic order is undecided, since the lowest states are too close to rank with confidence."]}, "run_times": {"this_property": ["r²SCAN single point with electric field gradients, 2 runs (11 atoms, spin-polarised): 57 s (560 k-points) and 1.9 min (1,152 k-points) on 16 vCPUs (AMD EPYC).", "r²SCAN single point (11 atoms, 648 k-points, spin-polarised): 85 s on 16 vCPUs (AMD EPYC).", "Together these used 67 vCPU-minutes."]}}